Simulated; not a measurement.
{"formula": "CsLiCaCl4", "space_group": "P2_1/m", "property": "refractive index and optical absorption", "method": {"name": "r²SCAN+rVV10 by independent particles, moved to HSE06's gap, without excitons, local fields, phonons or spin–orbit coupling", "program": "dft", "known_error": "In our tests on 54 crystals with direct gaps over 1.2 eV, it missed the refractive index measured below the gap by 3% on average, while Abbe numbers were about a quarter too high, and absorption near the edge was often only half the measured."}, "notes": ["The onsets rest on HSE06's gap, which is too narrow in such halides, and leave out excitons, which lower a real edge and so take back part of that error. In our tests on five, that gap lay from 1.5 eV under the measured edge of absorption to 0.3 above it.", "The remaining notes are on the crystal's structure and ground state.", "The gap of a halide in r²SCAN+rVV10 is typically 25 to 35% too narrow, by our tests."], "structure": {"cell": {"a": 6.427, "b": 6.855, "c": 9.127, "beta": 108.74}, "sites": [["Cs", "2e", 0.2003, 0.25, 0.4423], ["Li", "2e", 0.1105, 0.25, 0.8241], ["Ca", "2e", 0.6704, 0.25, 0.9522], ["Cl", "2e", 0.1118, 0.25, 0.0707], ["Cl", "2e", 0.7559, 0.25, 0.6661], ["Cl", "4f", 0.3329, -0.0049, 0.8001]], "relaxed_in": "r²SCAN+rVV10", "starting_structure": "a calculated one from the Alexandria database"}, "values": {"refractive_index_at_long_wavelengths": 1.66, "electronic_permittivity": 2.76, "refractive_index_at_589_nm": 1.68, "refractive_index_at_589_nm_by_polarisation": {"along b": 1.67, "at 18° from a": 1.68, "at 37° from c": 1.7}, "birefringence_at_long_wavelengths": 0.024, "birefringence_at_589_nm": 0.025, "abbe_number": 48, "onset_of_direct_absorption_at_1_per_μm_eV": 6.65, "onset_above_band_gap_eV": 0.15, "onset_of_direct_absorption_at_10_per_μm_eV": 7.34, "direct_absorption_at_589_nm_per_μm": 0, "efficiency_of_an_ideal_solar_cell_0.5_μm_thick_by_direct_absorption_percent": 0.0}, "ground_state": {"method": "r²SCAN+rVV10", "program": "dft", "energy_above_hull_meV_per_atom": 60, "magnetic_order": "none"}, "notes_on_the_results": {"notes": ["Every transition is moved up by 0.74 eV, which makes the least direct gap 6.51 eV, as in HSE06. That is also its band gap.", "The transition across r²SCAN+rVV10's least direct gap, at Γ, is allowed: its Kane energy 2|p|²/m is 1.42 eV, as a mean over polarisations.", "Some polarisation reaches 1 per μm at 6.53 eV, and at 6.95 eV all of them do, a spread of 0.43 eV. The first polarisation lies along b and the last at 52° from c, 90° apart.", "Up to 14 eV, the mean ε₂, smoothed by 0.1 eV, has a peak of 4.1 at 9.4 eV."]}, "run_times": {"this_property": ["HSE06 single point with band energies (14 atoms, 18 k-points, bands at 7 k-points): 42 s on 16 vCPUs (Intel Xeon).", "r²SCAN+rVV10 single point with independent-particle optics (14 atoms, 54 k-points, 134 bands, k·p interpolation between the k-points): 2.6 min on 4 vCPUs (Intel Xeon).", "r²SCAN+rVV10 single point with independent-particle optics (14 atoms, 54 k-points, 1 k-point for the optics, 53 empty bands): 24 s on 4 vCPUs (Intel Xeon).", "Together these used 23 vCPU-minutes."]}}